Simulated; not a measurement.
{"material": "amorphous Zn₀.₇Ti₀.₃O₁.₃ on GaN", "family": "amorphous insulators on GaN and silicon carbide", "design": {"channel": "GaN", "host": "Zn", "guest": "Ti", "share": 0.3, "nitrogen": 0}, "what": "one periodic stack of partly crystallised Zn₀.₇Ti₀.₃O₁.₃ and GaN(0001), with two interfaces", "formula": "Ga120Ti17Zn40H18N120O83", "method": "Quenched from the melt with the learned potential PET-MAD, and partly relaxed in r²SCAN with the channel's inner planes held. The barriers use this stack's line-up, HSE06 edges for the channel, and dielectric-dependent PBE0 edges for the vibrating glass. The channel is two mirrored halves, whose backs are capped with hydrogen and face each other across a gap.", "check_against_measurements": {"summary": "Barriers for holes were compared with 18 photoemission values from three groups, mostly of simple oxides on GaN. A change of insulator within one group's values was 0.63 eV off, against 1.03 eV for predicting no change, but among the metal oxides alone it was hardly better than predicting no change. Barriers for electrons failed the same check (1.6 eV off, no better than no change), and oxynitrides, the interface's own dipole and the other properties are unchecked.", "properties": {"barrier for holes": {"bar": "missed, with an error in a change of 0.63 eV, where 0.5 was allowed and predicting no change gives 1.03", "least_change_taken_as_resolved": "0.65 eV"}}, "failed": {"barrier for electrons": "an error in a change of 1.63 eV, against a bar of 0.50 and 1.60 for predicting no change"}}, "known_limit": "Against 12 measured cases on GaN and SiC, ten of this method's conduction edges were within about 0.8 eV, as often high as low. MgO's was about 3 eV too low, and that of an oxide of Al and Ti 1.5 eV too high. So a change in the barrier for electrons between insulators was no better than predicting none.", "caveats": ["By our own rule, a cell is partly crystallised if its cations' strongest Bragg peak is over half a perfect crystal's. Glassy ones have 0.15 to 0.4 of it, and some lie between.", "The hybrid's gaps of these glasses can miss those of real films by about 2 eV either way. Silica's is 9.9 eV against a measured 8.9 (Afanas'ev and Stesmans, 2000), and MgO's barriers on GaN are 2.3 eV for holes and 0.1 for electrons, against a measured 1.2 and 2.8 (Supardan and colleagues, 2019)."], "against_photoemission": "This very pair wasn't compared. In the check's ZnO on GaN, the barrier for holes is 0.71 eV below one group's measured value. This design may miss by another amount.", "quench_ps": 14.4, "partly_crystallised": true, "strongest_bragg_peak_of_the_cations": 0.52, "barriers_ev": {"electrons": 0.646, "holes": 0.628}, "r2scan_gap_at_one_k_point_ev": 2.316, "largest_force_left_ev_angstrom": 0.039, "structure_from_learned_potential": {"lattice_angstrom": [[9.567, 5.524, 0.0], [-9.567, 5.524, 0.0], [0.0, 0.0, 48.538]], "sites_fractional": [["Ga", 0.003, 0.5022, 0.5784], ["Ga", 0.1695, 0.8342, 0.5785], ["Ga", 0.0041, 0.003, 0.5777], ["Ga", 0.1684, 0.3346, 0.5766], ["Ga", 0.334, 0.6669, 0.5766], ["Ga", 0.3344, 0.1703, 0.5778], ["Ga", 0.4995, 0.4997, 0.5772], ["Ga", 0.6654, 0.8335, 0.5769], ["Ga", 0.5008, 0.9999, 0.5777], ["Ga", 0.6662, 0.3335, 0.5776], ["Ga", 0.8361, 0.6712, 0.5805], ["Ga", 0.8352, 0.1686, 0.5786], ["N", 0.1676, 0.6683, 0.5645], ["N", 0.3345, 0.0024, 0.5653], ["N", 0.1681, 0.1684, 0.564], ["N", 0.3339, 0.5009, 0.5639], ["N", 0.4993, 0.8338, 0.5638], ["N", 0.5007, 0.3345, 0.5641], ["N", 0.6681, 0.667, 0.5653], ["N", 0.8354, 0.0013, 0.5652], ["N", 0.6683, 0.1665, 0.565], ["N", 0.8352, 0.5029, 0.5662], ["N", 0.0032, 0.8352, 0.5655], ["N", 0.0005, 0.3345, 0.5648], ["Ga", 0.1666, 0.6669, 0.5245], ["Ga", 0.3333, 0.0002, 0.5249], ["Ga", 0.1669, 0.1667, 0.5242], ["Ga", 0.3336, 0.5001, 0.5241], ["Ga", 0.4999, 0.8335, 0.5241], ["Ga", 0.4999, 0.3333, 0.5243], ["Ga", 0.6673, 0.6665, 0.5249], ["Ga", 0.8339, 0.0006, 0.5248], ["Ga", 0.667, 0.1665, 0.5247], ["Ga", 0.8338, 0.5009, 0.5254], ["Ga", 0.0003, 0.8332, 0.5251], ["Ga", 0.9998, 0.3335, 0.5246], ["N", 0.0, 0.5, 0.5114], ["N", 0.1667, 0.8333, 0.5114], ["N", 0.0, 0.0, 0.5114], ["N", 0.1667, 0.3333, 0.5114], ["N", 0.3333, 0.6667, 0.5114], ["N", 0.3333, 0.1667, 0.5114], ["N", 0.5, 0.5, 0.5114], ["N", 0.6667, 0.8333, 0.5114], ["N", 0.5, 0.0, 0.5114], ["N", 0.6667, 0.3333, 0.5114], ["N", 0.8333, 0.6667, 0.5114], ["N", 0.8333, 0.1667, 0.5114], ["Ga", 0.0, 0.5, 0.471], ["Ga", 0.1667, 0.8333, 0.471], ["Ga", 0.0, 0.0, 0.471], ["Ga", 0.1667, 0.3333, 0.471], ["Ga", 0.3333, 0.6667, 0.471], ["Ga", 0.3333, 0.1667, 0.471], ["Ga", 0.5, 0.5, 0.471], ["Ga", 0.6667, 0.8333, 0.471], ["Ga", 0.5, 0.0, 0.471], ["Ga", 0.6667, 0.3333, 0.471], ["Ga", 0.8333, 0.6667, 0.471], ["Ga", 0.8333, 0.1667, 0.471], ["N", 0.1667, 0.6667, 0.4578], ["N", 0.3333, 1.0, 0.4578], ["N", 0.1667, 0.1667, 0.4578], ["N", 0.3333, 0.5, 0.4578], ["N", 0.5, 0.8333, 0.4578], ["N", 0.5, 0.3333, 0.4578], ["N", 0.6667, 0.6667, 0.4578], ["N", 0.8333, 1.0, 0.4578], ["N", 0.6667, 0.1667, 0.4578], ["N", 0.8333, 0.5, 0.4578], ["N", 0.0, 0.8333, 0.4578], ["N", 1.0, 0.3333, 0.4578], ["Ga", 0.1667, 0.6667, 0.4175], ["Ga", 0.3333, 1.0, 0.4175], ["Ga", 0.1667, 0.1667, 0.4175], ["Ga", 0.3333, 0.5, 0.4175], ["Ga", 0.5, 0.8333, 0.4175], ["Ga", 0.5, 0.3333, 0.4175], ["Ga", 0.6667, 0.6667, 0.4175], ["Ga", 0.8333, 1.0, 0.4175], ["Ga", 0.6667, 0.1667, 0.4175], ["Ga", 0.8333, 0.5, 0.4175], ["Ga", 0.0, 0.8333, 0.4175], ["Ga", 1.0, 0.3333, 0.4175], ["N", 0.0, 0.5, 0.4043], ["N", 0.1667, 0.8333, 0.4043], ["N", 0.0, 0.0, 0.4043], ["N", 0.1667, 0.3333, 0.4043], ["N", 0.3333, 0.6667, 0.4043], ["N", 0.3333, 0.1667, 0.4043], ["N", 0.5, 0.5, 0.4043], ["N", 0.6667, 0.8333, 0.4043], ["N", 0.5, 0.0, 0.4043], ["N", 0.6667, 0.3333, 0.4043], ["N", 0.8333, 0.6667, 0.4043], ["N", 0.8333, 0.1667, 0.4043], ["Ga", 0.0, 0.5, 0.364], ["Ga", 0.1667, 0.8333, 0.364], ["Ga", 0.0, 0.0, 0.364], ["Ga", 0.1667, 0.3333, 0.364], ["Ga", 0.3333, 0.6667, 0.364], ["Ga", 0.3333, 0.1667, 0.364], ["Ga", 0.5, 0.5, 0.364], ["Ga", 0.6667, 0.8333, 0.364], ["Ga", 0.5, 0.0, 0.364], ["Ga", 0.6667, 0.3333, 0.364], ["Ga", 0.8333, 0.6667, 0.364], ["Ga", 0.8333, 0.1667, 0.364], ["N", 0.1667, 0.6667, 0.3508], ["N", 0.3333, 1.0, 0.3508], ["N", 0.1667, 0.1667, 0.3508], ["N", 0.3333, 0.5, 0.3508], ["N", 0.5, 0.8333, 0.3508], ["N", 0.5, 0.3333, 0.3508], ["N", 0.6667, 0.6667, 0.3508], ["N", 0.8333, 1.0, 0.3508], ["N", 0.6667, 0.1667, 0.3508], ["N", 0.8333, 0.5, 0.3508], ["N", 0.0, 0.8333, 0.3508], ["N", 1.0, 0.3333, 0.3508], ["H", 0.3333, 1.0, 0.3298], ["H", 0.1667, 0.1667, 0.3298], ["H", 0.3333, 0.5, 0.3298], ["H", 0.5, 0.8333, 0.3298], ["H", 0.6667, 0.6667, 0.3298], ["H", 0.6667, 0.1667, 0.3298], ["H", 0.8333, 0.5, 0.3298], ["H", 0.0, 0.8333, 0.3298], ["H", 1.0, 0.3333, 0.3298], ["Ga", 0.9996, 0.5019, 0.0004], ["Ga", 0.1638, 0.835, 0.001], ["Ga", 0.9987, 0.996, 0.0007], ["Ga", 0.164, 0.3338, 0.9998], ["Ga", 0.3323, 0.6698, 0.0001], ["Ga", 0.3362, 0.168, 0.0006], ["Ga", 0.4982, 0.5014, 0.9998], ["Ga", 0.6664, 0.832, 0.9996], ["Ga", 0.5011, 0.0021, 0.001], ["Ga", 0.6668, 0.3327, 0.0011], ["Ga", 0.8315, 0.6675, 1.0], ["Ga", 0.8353, 0.169, 0.0003], ["N", 0.1667, 0.6692, 0.0133], ["N", 0.3338, 0.001, 0.0138], ["N", 0.1664, 0.1665, 0.0125], ["N", 0.3315, 0.5015, 0.0126], ["N", 0.5008, 0.8341, 0.0129], ["N", 0.5008, 0.3365, 0.0134], ["N", 0.664, 0.6661, 0.0134], ["N", 0.8325, 0.9998, 0.0127], ["N", 0.6681, 0.1669, 0.0137], ["N", 0.8323, 0.5017, 0.0132], ["N", 0.9968, 0.8307, 0.0141], ["N", 0.9999, 0.3343, 0.0138], ["Ga", 0.1668, 0.667, 0.0535], ["Ga", 0.3335, 0.0002, 0.0537], ["Ga", 0.1667, 0.1668, 0.0532], ["Ga", 0.3332, 0.5002, 0.0532], ["Ga", 0.5003, 0.8333, 0.0534], ["Ga", 0.5003, 0.3341, 0.0536], ["Ga", 0.6664, 0.6666, 0.0534], ["Ga", 0.8331, 0.9999, 0.0533], ["Ga", 0.6672, 0.1667, 0.0538], ["Ga", 0.8335, 0.5006, 0.0534], ["Ga", 0.9994, 0.8327, 0.0539], ["Ga", 0.0001, 0.3335, 0.0536], ["N", 0.0, 0.5, 0.0667], ["N", 0.1667, 0.8333, 0.0667], ["N", 0.0, 0.0, 0.0667], ["N", 0.1667, 0.3333, 0.0667], ["N", 0.3333, 0.6667, 0.0667], ["N", 0.3333, 0.1667, 0.0667], ["N", 0.5, 0.5, 0.0667], ["N", 0.6667, 0.8333, 0.0667], ["N", 0.5, 0.0, 0.0667], ["N", 0.6667, 0.3333, 0.0667], ["N", 0.8333, 0.6667, 0.0667], ["N", 0.8333, 0.1667, 0.0667], ["Ga", 0.0, 0.5, 0.107], ["Ga", 0.1667, 0.8333, 0.107], ["Ga", 0.0, 0.0, 0.107], ["Ga", 0.1667, 0.3333, 0.107], ["Ga", 0.3333, 0.6667, 0.107], ["Ga", 0.3333, 0.1667, 0.107], ["Ga", 0.5, 0.5, 0.107], ["Ga", 0.6667, 0.8333, 0.107], ["Ga", 0.5, 0.0, 0.107], ["Ga", 0.6667, 0.3333, 0.107], ["Ga", 0.8333, 0.6667, 0.107], ["Ga", 0.8333, 0.1667, 0.107], ["N", 0.1667, 0.6667, 0.1202], ["N", 0.3333, 1.0, 0.1202], ["N", 0.1667, 0.1667, 0.1202], ["N", 0.3333, 0.5, 0.1202], ["N", 0.5, 0.8333, 0.1202], ["N", 0.5, 0.3333, 0.1202], ["N", 0.6667, 0.6667, 0.1202], ["N", 0.8333, 1.0, 0.1202], ["N", 0.6667, 0.1667, 0.1202], ["N", 0.8333, 0.5, 0.1202], ["N", 0.0, 0.8333, 0.1202], ["N", 1.0, 0.3333, 0.1202], ["Ga", 0.1667, 0.6667, 0.1605], ["Ga", 0.3333, 1.0, 0.1605], ["Ga", 0.1667, 0.1667, 0.1605], ["Ga", 0.3333, 0.5, 0.1605], ["Ga", 0.5, 0.8333, 0.1605], ["Ga", 0.5, 0.3333, 0.1605], ["Ga", 0.6667, 0.6667, 0.1605], ["Ga", 0.8333, 1.0, 0.1605], ["Ga", 0.6667, 0.1667, 0.1605], ["Ga", 0.8333, 0.5, 0.1605], ["Ga", 0.0, 0.8333, 0.1605], ["Ga", 1.0, 0.3333, 0.1605], ["N", 0.0, 0.5, 0.1737], ["N", 0.1667, 0.8333, 0.1737], ["N", 0.0, 0.0, 0.1737], ["N", 0.1667, 0.3333, 0.1737], ["N", 0.3333, 0.6667, 0.1737], ["N", 0.3333, 0.1667, 0.1737], ["N", 0.5, 0.5, 0.1737], ["N", 0.6667, 0.8333, 0.1737], ["N", 0.5, 0.0, 0.1737], ["N", 0.6667, 0.3333, 0.1737], ["N", 0.8333, 0.6667, 0.1737], ["N", 0.8333, 0.1667, 0.1737], ["Ga", 0.0, 0.5, 0.214], ["Ga", 0.1667, 0.8333, 0.214], ["Ga", 0.0, 0.0, 0.214], ["Ga", 0.1667, 0.3333, 0.214], ["Ga", 0.3333, 0.6667, 0.214], ["Ga", 0.3333, 0.1667, 0.214], ["Ga", 0.5, 0.5, 0.214], ["Ga", 0.6667, 0.8333, 0.214], ["Ga", 0.5, 0.0, 0.214], ["Ga", 0.6667, 0.3333, 0.214], ["Ga", 0.8333, 0.6667, 0.214], ["Ga", 0.8333, 0.1667, 0.214], ["N", 0.1667, 0.6667, 0.2272], ["N", 0.3333, 1.0, 0.2272], ["N", 0.1667, 0.1667, 0.2272], ["N", 0.3333, 0.5, 0.2272], ["N", 0.5, 0.8333, 0.2272], ["N", 0.5, 0.3333, 0.2272], ["N", 0.6667, 0.6667, 0.2272], ["N", 0.8333, 1.0, 0.2272], ["N", 0.6667, 0.1667, 0.2272], ["N", 0.8333, 0.5, 0.2272], ["N", 0.0, 0.8333, 0.2272], ["N", 1.0, 0.3333, 0.2272], ["H", 0.3333, 1.0, 0.2482], ["H", 0.1667, 0.1667, 0.2482], ["H", 0.3333, 0.5, 0.2482], ["H", 0.5, 0.8333, 0.2482], ["H", 0.6667, 0.6667, 0.2482], ["H", 0.6667, 0.1667, 0.2482], ["H", 0.8333, 0.5, 0.2482], ["H", 0.0, 0.8333, 0.2482], ["H", 1.0, 0.3333, 0.2482], ["O", 0.3402, 0.8079, 0.6582], ["Zn", 0.4139, 0.8769, 0.6969], ["Zn", 0.8133, 0.5229, 0.846], ["Zn", 0.0529, 0.7221, 0.7029], ["O", 0.0376, 0.6744, 0.6619], ["O", 0.1355, 0.459, 0.7882], ["O", 0.046, 0.9777, 0.8149], ["O", 0.6917, 0.4938, 0.8122], ["Ti", 0.0112, 0.0693, 0.8417], ["Ti", 0.0055, 0.348, 0.641], ["O", 0.6539, 0.4826, 0.6571], ["O", 0.5013, 0.5443, 0.8612], ["O", 0.3418, 0.5624, 0.7427], ["O", 0.18, 0.8253, 0.617], ["Zn", 0.336, 0.0109, 0.6362], ["Ti", 0.1644, 0.1824, 0.6386], ["O", 0.8717, 0.3808, 0.9058], ["O", 0.5076, 0.4841, 0.7084], ["O", 0.6229, 0.1297, 0.9181], ["Zn", 0.7199, 0.9007, 0.6869], ["O", 0.4958, 0.6624, 0.654], ["O", 0.6671, 0.3257, 0.9629], ["Zn", 0.9421, 0.2575, 0.7771], ["O", 0.3654, 0.1617, 0.7167], ["Zn", 0.0141, 0.5058, 0.8109], ["O", 0.1792, 0.1331, 0.8591], ["Zn", 0.1601, 0.507, 0.9461], ["O", 0.7356, 0.1584, 0.8669], ["O", 0.82, 0.9852, 0.9219], ["Ti", 0.8198, 0.8132, 0.937], ["O", 0.0176, 0.2468, 0.885], ["O", 0.1601, 0.3357, 0.9613], ["Ti", 0.1781, 0.0188, 0.6986], ["O", 0.248, 0.8894, 0.7074], ["Zn", 0.514, 0.4563, 0.8281], ["O", 0.2345, 0.9679, 0.7649], ["Ti", 0.0598, 0.4279, 0.8791], ["O", 0.9314, 0.7123, 0.8551], ["O", 0.7653, 0.4812, 0.7572], ["O", 0.0005, 0.5, 0.963], ["O", 0.3245, 0.0068, 0.9226], ["Zn", 0.0835, 0.7695, 0.7614], ["O", 0.0628, 0.1789, 0.7674], ["O", 0.3587, 0.1806, 0.9626], ["Zn", 0.6734, 0.1758, 0.6402], ["O", 0.334, 0.3385, 0.6573], ["Zn", 0.5713, 0.4721, 0.8899], ["Zn", 0.843, 0.3446, 0.946], ["O", 0.1664, 0.017, 0.6597], ["O", 0.0193, 0.025, 0.616], ["O", 0.8427, 0.1746, 0.9617], ["Zn", 0.6572, 0.4883, 0.9469], ["O", 0.3246, 0.1738, 0.616], ["O", 0.2792, 0.9564, 0.829], ["O", 0.6728, 0.6948, 0.7398], ["O", 0.5053, 0.0067, 0.9625], ["Ti", 0.5142, 0.3291, 0.6394], ["Zn", 0.3221, 0.3276, 0.9441], ["Ti", 0.5067, 0.6367, 0.7233], ["O", 0.3454, 0.3089, 0.812], ["O", 0.3311, 0.681, 0.9611], ["O", 0.8439, 0.1779, 0.6171], ["O", 0.654, 0.8483, 0.6145], ["Zn", 0.9889, 0.8471, 0.6407], ["Zn", 0.834, 0.5002, 0.6662], ["O", 0.0277, 0.1997, 0.6563], ["Zn", 0.8433, 0.2453, 0.8347], ["Zn", 0.3449, 0.3173, 0.6993], ["Ti", 0.5117, 0.8455, 0.6375], ["Ti", 0.7036, 0.272, 0.8905], ["Ti", 0.3528, 0.5149, 0.6381], ["O", 0.1755, 0.334, 0.6151], ["O", 0.5278, 0.0242, 0.7249], ["O", 0.8611, 0.5524, 0.7053], ["Ti", 0.1701, 0.6733, 0.64], ["O", 0.3547, 0.4058, 0.9057], ["O", 0.6613, 0.3838, 0.8683], ["O", 0.4927, 0.1758, 0.6573], ["O", 0.6646, 0.8264, 0.9608], ["O", 0.6395, 0.9858, 0.6599], ["Ti", 0.4888, 0.159, 0.9377], ["O", 0.0936, 0.619, 0.7416], ["O", 0.6364, 0.3092, 0.6147], ["O", 0.9948, 0.2059, 0.8232], ["O", 0.4613, 0.7051, 0.906], ["O", 0.1585, 0.1441, 0.9255], ["O", 0.4918, 0.5023, 0.9606], ["Ti", 0.2298, 0.6048, 0.7625], ["Zn", 0.0758, 0.8205, 0.8298], ["Zn", 0.6851, 0.668, 0.642], ["O", 0.2202, 0.4961, 0.8585], ["O", 0.1517, 0.1737, 0.7057], ["O", 0.3404, 0.6623, 0.615], ["Zn", 0.8551, 0.856, 0.7337], ["O", 0.5156, 0.1763, 0.7699], ["O", 0.9904, 0.9724, 0.9628], ["Zn", 0.6767, 0.0107, 0.9433], ["O", 0.0096, 0.8812, 0.71], ["Zn", 0.8978, 0.4503, 0.7348], ["O", 0.1678, 0.8569, 0.9633], ["O", 0.0256, 0.677, 0.7994], ["Zn", 0.6937, 0.531, 0.7246], ["O", 0.8315, 0.3134, 0.7986], ["O", 0.8058, 0.6701, 0.9621], ["O", 0.5562, 0.3252, 0.9174], ["O", 0.9329, 0.8153, 0.766], ["O", 0.8224, 0.0057, 0.7202], ["O", 0.8597, 0.3391, 0.6593], ["O", 0.8186, 0.8544, 0.6597], ["Zn", 0.8273, 0.635, 0.7856], ["Zn", 0.8677, 0.7909, 0.8811], ["Zn", 0.9935, 0.1443, 0.9442], ["O", 0.4907, 0.9824, 0.616], ["Zn", 0.1928, 0.2386, 0.8902], ["O", 0.5275, 0.7845, 0.7037], ["Ti", 0.1449, 0.976, 0.9366], ["O", 0.8917, 0.2712, 0.7376], ["O", 0.0333, 0.5072, 0.6161], ["O", 0.8658, 0.9497, 0.8634], ["Zn", 0.2931, 0.1318, 0.8273], ["Zn", 0.0102, 0.176, 0.727], ["O", 0.7198, 0.6759, 0.9113], ["O", 0.8436, 0.699, 0.6177], ["Zn", 0.6727, 0.3363, 0.7855], ["O", 0.9517, 0.4485, 0.849], ["Ti", 0.4061, 0.0722, 0.7427], ["Zn", 0.7179, 0.1008, 0.7291], ["Zn", 0.4932, 0.6698, 0.9428], ["Zn", 0.073, 0.0121, 0.7756], ["Zn", 0.8363, 0.0039, 0.6339], ["Ti", 0.3658, 0.5551, 0.885], ["O", 0.1765, 0.524, 0.9075], ["O", 0.4812, 0.4845, 0.6152], ["O", 0.1794, 0.5019, 0.6555], ["O", 0.3356, 0.7694, 0.7776], ["Zn", 0.3263, 0.8478, 0.9473], ["Zn", 0.1837, 0.3154, 0.8011], ["Zn", 0.3208, 0.9072, 0.7961], ["Zn", 0.8269, 0.0699, 0.8868], ["O", 0.9926, 0.8581, 0.9166]]}, "structure_after_r2scan": {"lattice_angstrom": [[9.567, 5.524, 0.0], [-9.567, 5.524, 0.0], [0.0, 0.0, 48.538]], "sites_fractional": [["Ga", 0.0026, 0.5001, 0.5785], ["Ga", 0.1683, 0.8315, 0.579], ["Ga", 0.0037, 0.0014, 0.5775], ["Ga", 0.1679, 0.3325, 0.5766], ["Ga", 0.3335, 0.6647, 0.5767], ["Ga", 0.3336, 0.168, 0.5777], ["Ga", 0.4989, 0.4972, 0.5772], ["Ga", 0.6649, 0.832, 0.5766], ["Ga", 0.4998, 0.9977, 0.5777], ["Ga", 0.6655, 0.3312, 0.5776], ["Ga", 0.8355, 0.6691, 0.5804], ["Ga", 0.8347, 0.1667, 0.5785], ["N", 0.1672, 0.6664, 0.5647], ["N", 0.3333, 0.9998, 0.5654], ["N", 0.1679, 0.1669, 0.5639], ["N", 0.3336, 0.499, 0.564], ["N", 0.4985, 0.832, 0.5638], ["N", 0.5001, 0.3323, 0.5641], ["N", 0.6675, 0.6652, 0.5653], ["N", 0.835, 0.9999, 0.565], ["N", 0.6675, 0.1644, 0.565], ["N", 0.8348, 0.5008, 0.5663], ["N", 0.0028, 0.8335, 0.5655], ["N", 0.0004, 0.3329, 0.5648], ["Ga", 0.1666, 0.6669, 0.5246], ["Ga", 0.3331, 0.9998, 0.525], ["Ga", 0.167, 0.1667, 0.5242], ["Ga", 0.3335, 0.4999, 0.5242], ["Ga", 0.4997, 0.8334, 0.5241], ["Ga", 0.4998, 0.3331, 0.5244], ["Ga", 0.6672, 0.6663, 0.5249], ["Ga", 0.8339, 0.0005, 0.5247], ["Ga", 0.6668, 0.1662, 0.5248], ["Ga", 0.8337, 0.5007, 0.5254], ["Ga", 0.0004, 0.833, 0.5251], ["Ga", 0.9999, 0.3334, 0.5247], ["N", 0.0, 0.5, 0.5114], ["N", 0.1667, 0.8333, 0.5114], ["N", 0.0, 0.0, 0.5114], ["N", 0.1667, 0.3333, 0.5114], ["N", 0.3333, 0.6667, 0.5114], ["N", 0.3333, 0.1667, 0.5114], ["N", 0.5, 0.5, 0.5114], ["N", 0.6667, 0.8333, 0.5114], ["N", 0.5, 0.0, 0.5114], ["N", 0.6667, 0.3333, 0.5114], ["N", 0.8333, 0.6667, 0.5114], ["N", 0.8333, 0.1667, 0.5114], ["Ga", 0.0, 0.5, 0.471], ["Ga", 0.1667, 0.8333, 0.471], ["Ga", 0.0, 0.0, 0.471], ["Ga", 0.1667, 0.3333, 0.471], ["Ga", 0.3333, 0.6667, 0.471], ["Ga", 0.3333, 0.1667, 0.471], ["Ga", 0.5, 0.5, 0.471], ["Ga", 0.6667, 0.8333, 0.471], ["Ga", 0.5, 0.0, 0.471], ["Ga", 0.6667, 0.3333, 0.471], ["Ga", 0.8333, 0.6667, 0.471], ["Ga", 0.8333, 0.1667, 0.471], ["N", 0.1667, 0.6667, 0.4578], ["N", 0.3333, 1.0, 0.4578], ["N", 0.1667, 0.1667, 0.4578], ["N", 0.3333, 0.5, 0.4578], ["N", 0.5, 0.8333, 0.4578], ["N", 0.5, 0.3333, 0.4578], ["N", 0.6667, 0.6667, 0.4578], ["N", 0.8333, 1.0, 0.4578], ["N", 0.6667, 0.1667, 0.4578], ["N", 0.8333, 0.5, 0.4578], ["N", 0.0, 0.8333, 0.4578], ["N", 1.0, 0.3333, 0.4578], ["Ga", 0.1667, 0.6667, 0.4175], ["Ga", 0.3333, 1.0, 0.4175], ["Ga", 0.1667, 0.1667, 0.4175], ["Ga", 0.3333, 0.5, 0.4175], ["Ga", 0.5, 0.8333, 0.4175], ["Ga", 0.5, 0.3333, 0.4175], ["Ga", 0.6667, 0.6667, 0.4175], ["Ga", 0.8333, 1.0, 0.4175], ["Ga", 0.6667, 0.1667, 0.4175], ["Ga", 0.8333, 0.5, 0.4175], ["Ga", 0.0, 0.8333, 0.4175], ["Ga", 1.0, 0.3333, 0.4175], ["N", 0.0, 0.5, 0.4043], ["N", 0.1667, 0.8333, 0.4043], ["N", 0.0, 0.0, 0.4043], ["N", 0.1667, 0.3333, 0.4043], ["N", 0.3333, 0.6667, 0.4043], ["N", 0.3333, 0.1667, 0.4043], ["N", 0.5, 0.5, 0.4043], ["N", 0.6667, 0.8333, 0.4043], ["N", 0.5, 0.0, 0.4043], ["N", 0.6667, 0.3333, 0.4043], ["N", 0.8333, 0.6667, 0.4043], ["N", 0.8333, 0.1667, 0.4043], ["Ga", 0.0, 0.5, 0.364], ["Ga", 0.1667, 0.8333, 0.364], ["Ga", 0.0, 0.0, 0.364], ["Ga", 0.1667, 0.3333, 0.364], ["Ga", 0.3333, 0.6667, 0.364], ["Ga", 0.3333, 0.1667, 0.364], ["Ga", 0.5, 0.5, 0.364], ["Ga", 0.6667, 0.8333, 0.364], ["Ga", 0.5, 0.0, 0.364], ["Ga", 0.6667, 0.3333, 0.364], ["Ga", 0.8333, 0.6667, 0.364], ["Ga", 0.8333, 0.1667, 0.364], ["N", 0.1667, 0.6667, 0.3508], ["N", 0.3333, 1.0, 0.3508], ["N", 0.1667, 0.1667, 0.3508], ["N", 0.3333, 0.5, 0.3508], ["N", 0.5, 0.8333, 0.3508], ["N", 0.5, 0.3333, 0.3508], ["N", 0.6667, 0.6667, 0.3508], ["N", 0.8333, 1.0, 0.3508], ["N", 0.6667, 0.1667, 0.3508], ["N", 0.8333, 0.5, 0.3508], ["N", 0.0, 0.8333, 0.3508], ["N", 1.0, 0.3333, 0.3508], ["H", 0.3333, 1.0, 0.3298], ["H", 0.1667, 0.1667, 0.3298], ["H", 0.3333, 0.5, 0.3298], ["H", 0.5, 0.8333, 0.3298], ["H", 0.6667, 0.6667, 0.3298], ["H", 0.6667, 0.1667, 0.3298], ["H", 0.8333, 0.5, 0.3298], ["H", 0.0, 0.8333, 0.3298], ["H", 1.0, 0.3333, 0.3298], ["Ga", 0.9999, 0.5021, 0.0001], ["Ga", 0.1639, 0.8349, 0.0009], ["Ga", 0.9992, 0.9958, 0.0008], ["Ga", 0.1641, 0.3334, 0.9999], ["Ga", 0.3327, 0.6697, 0.9998], ["Ga", 0.3364, 0.168, 0.0006], ["Ga", 0.4984, 0.5013, 0.9992], ["Ga", 0.666, 0.8319, 0.9994], ["Ga", 0.5009, 0.0022, 0.0011], ["Ga", 0.6674, 0.3335, 0.0004], ["Ga", 0.8313, 0.6672, 0.9998], ["Ga", 0.8353, 0.1693, 0.0003], ["N", 0.1672, 0.6692, 0.0132], ["N", 0.3337, 0.001, 0.0138], ["N", 0.167, 0.1665, 0.0126], ["N", 0.3321, 0.5016, 0.0125], ["N", 0.5007, 0.8342, 0.0129], ["N", 0.5015, 0.3369, 0.0132], ["N", 0.6637, 0.6661, 0.0132], ["N", 0.8327, 0.9997, 0.0127], ["N", 0.6682, 0.1677, 0.0136], ["N", 0.8329, 0.5018, 0.0131], ["N", 0.997, 0.8303, 0.0141], ["N", 0.0002, 0.3347, 0.0137], ["Ga", 0.1668, 0.6669, 0.0533], ["Ga", 0.3334, 0.0002, 0.0537], ["Ga", 0.1668, 0.1668, 0.0532], ["Ga", 0.3334, 0.5003, 0.053], ["Ga", 0.5003, 0.8333, 0.0533], ["Ga", 0.5005, 0.3343, 0.0533], ["Ga", 0.6662, 0.6665, 0.0533], ["Ga", 0.8329, 0.9999, 0.0532], ["Ga", 0.6671, 0.167, 0.0536], ["Ga", 0.8335, 0.5006, 0.0532], ["Ga", 0.9993, 0.8325, 0.0538], ["Ga", 0.0001, 0.3336, 0.0535], ["N", 0.0, 0.5, 0.0667], ["N", 0.1667, 0.8333, 0.0667], ["N", 0.0, 0.0, 0.0667], ["N", 0.1667, 0.3333, 0.0667], ["N", 0.3333, 0.6667, 0.0667], ["N", 0.3333, 0.1667, 0.0667], ["N", 0.5, 0.5, 0.0667], ["N", 0.6667, 0.8333, 0.0667], ["N", 0.5, 0.0, 0.0667], ["N", 0.6667, 0.3333, 0.0667], ["N", 0.8333, 0.6667, 0.0667], ["N", 0.8333, 0.1667, 0.0667], ["Ga", 0.0, 0.5, 0.107], ["Ga", 0.1667, 0.8333, 0.107], ["Ga", 0.0, 0.0, 0.107], ["Ga", 0.1667, 0.3333, 0.107], ["Ga", 0.3333, 0.6667, 0.107], ["Ga", 0.3333, 0.1667, 0.107], ["Ga", 0.5, 0.5, 0.107], ["Ga", 0.6667, 0.8333, 0.107], ["Ga", 0.5, 0.0, 0.107], ["Ga", 0.6667, 0.3333, 0.107], ["Ga", 0.8333, 0.6667, 0.107], ["Ga", 0.8333, 0.1667, 0.107], ["N", 0.1667, 0.6667, 0.1202], ["N", 0.3333, 1.0, 0.1202], ["N", 0.1667, 0.1667, 0.1202], ["N", 0.3333, 0.5, 0.1202], ["N", 0.5, 0.8333, 0.1202], ["N", 0.5, 0.3333, 0.1202], ["N", 0.6667, 0.6667, 0.1202], ["N", 0.8333, 1.0, 0.1202], ["N", 0.6667, 0.1667, 0.1202], ["N", 0.8333, 0.5, 0.1202], ["N", 0.0, 0.8333, 0.1202], ["N", 1.0, 0.3333, 0.1202], ["Ga", 0.1667, 0.6667, 0.1605], ["Ga", 0.3333, 1.0, 0.1605], ["Ga", 0.1667, 0.1667, 0.1605], ["Ga", 0.3333, 0.5, 0.1605], ["Ga", 0.5, 0.8333, 0.1605], ["Ga", 0.5, 0.3333, 0.1605], ["Ga", 0.6667, 0.6667, 0.1605], ["Ga", 0.8333, 1.0, 0.1605], ["Ga", 0.6667, 0.1667, 0.1605], ["Ga", 0.8333, 0.5, 0.1605], ["Ga", 0.0, 0.8333, 0.1605], ["Ga", 1.0, 0.3333, 0.1605], ["N", 0.0, 0.5, 0.1737], ["N", 0.1667, 0.8333, 0.1737], ["N", 0.0, 0.0, 0.1737], ["N", 0.1667, 0.3333, 0.1737], ["N", 0.3333, 0.6667, 0.1737], ["N", 0.3333, 0.1667, 0.1737], ["N", 0.5, 0.5, 0.1737], ["N", 0.6667, 0.8333, 0.1737], ["N", 0.5, 0.0, 0.1737], ["N", 0.6667, 0.3333, 0.1737], ["N", 0.8333, 0.6667, 0.1737], ["N", 0.8333, 0.1667, 0.1737], ["Ga", 0.0, 0.5, 0.214], ["Ga", 0.1667, 0.8333, 0.214], ["Ga", 0.0, 0.0, 0.214], ["Ga", 0.1667, 0.3333, 0.214], ["Ga", 0.3333, 0.6667, 0.214], ["Ga", 0.3333, 0.1667, 0.214], ["Ga", 0.5, 0.5, 0.214], ["Ga", 0.6667, 0.8333, 0.214], ["Ga", 0.5, 0.0, 0.214], ["Ga", 0.6667, 0.3333, 0.214], ["Ga", 0.8333, 0.6667, 0.214], ["Ga", 0.8333, 0.1667, 0.214], ["N", 0.1667, 0.6667, 0.2272], ["N", 0.3333, 1.0, 0.2272], ["N", 0.1667, 0.1667, 0.2272], ["N", 0.3333, 0.5, 0.2272], ["N", 0.5, 0.8333, 0.2272], ["N", 0.5, 0.3333, 0.2272], ["N", 0.6667, 0.6667, 0.2272], ["N", 0.8333, 1.0, 0.2272], ["N", 0.6667, 0.1667, 0.2272], ["N", 0.8333, 0.5, 0.2272], ["N", 0.0, 0.8333, 0.2272], ["N", 1.0, 0.3333, 0.2272], ["H", 0.3333, 1.0, 0.2482], ["H", 0.1667, 0.1667, 0.2482], ["H", 0.3333, 0.5, 0.2482], ["H", 0.5, 0.8333, 0.2482], ["H", 0.6667, 0.6667, 0.2482], ["H", 0.6667, 0.1667, 0.2482], ["H", 0.8333, 0.5, 0.2482], ["H", 0.0, 0.8333, 0.2482], ["H", 1.0, 0.3333, 0.2482], ["O", 0.3395, 0.8009, 0.6583], ["Zn", 0.4129, 0.8673, 0.696], ["Zn", 0.8007, 0.5066, 0.8449], ["Zn", 0.048, 0.7082, 0.7052], ["O", 0.0394, 0.6623, 0.6639], ["O", 0.1258, 0.4472, 0.7874], ["O", 0.0382, 0.9624, 0.8146], ["O", 0.6758, 0.47, 0.8111], ["Ti", 0.0044, 0.0557, 0.8411], ["Ti", 0.0025, 0.3419, 0.6409], ["O", 0.6525, 0.4771, 0.6569], ["O", 0.4864, 0.5236, 0.8598], ["O", 0.3381, 0.5629, 0.7437], ["O", 0.1746, 0.8192, 0.6176], ["Zn", 0.332, 0.005, 0.6362], ["Ti", 0.1639, 0.1787, 0.6384], ["O", 0.8695, 0.369, 0.9049], ["O", 0.4973, 0.4742, 0.7082], ["O", 0.6183, 0.1222, 0.918], ["Zn", 0.7172, 0.8904, 0.6866], ["O", 0.4969, 0.6577, 0.6533], ["O", 0.6692, 0.3282, 0.9623], ["Zn", 0.9278, 0.2375, 0.7765], ["O", 0.3627, 0.1567, 0.717], ["Zn", 0.002, 0.4851, 0.8107], ["O", 0.1739, 0.1223, 0.8582], ["Zn", 0.1609, 0.5047, 0.9459], ["O", 0.7289, 0.1401, 0.8666], ["O", 0.8229, 0.9865, 0.9223], ["Ti", 0.8218, 0.8141, 0.9372], ["O", 0.0132, 0.2361, 0.8822], ["O", 0.1592, 0.3324, 0.9615], ["Ti", 0.1681, 0.0062, 0.6986], ["O", 0.2508, 0.8882, 0.709], ["Zn", 0.5003, 0.4404, 0.8261], ["O", 0.2166, 0.9596, 0.7622], ["Ti", 0.0534, 0.417, 0.8783], ["O", 0.9238, 0.6955, 0.8548], ["O", 0.7408, 0.4486, 0.7566], ["O", 0.0018, 0.4992, 0.9627], ["O", 0.3232, 0.005, 0.9223], ["Zn", 0.0824, 0.7588, 0.7647], ["O", 0.0505, 0.1627, 0.7665], ["O", 0.3586, 0.1785, 0.9626], ["Zn", 0.6708, 0.1711, 0.6411], ["O", 0.3312, 0.332, 0.6571], ["Zn", 0.5318, 0.4212, 0.8859], ["Zn", 0.8439, 0.3456, 0.9453], ["O", 0.1641, 0.0097, 0.6596], ["O", 0.0184, 0.0223, 0.6158], ["O", 0.8421, 0.1745, 0.9618], ["Zn", 0.6565, 0.4903, 0.945], ["O", 0.3221, 0.169, 0.6159], ["O", 0.2721, 0.9429, 0.8267], ["O", 0.6639, 0.6793, 0.7406], ["O", 0.504, 0.0064, 0.9627], ["Ti", 0.513, 0.3239, 0.6392], ["Zn", 0.3195, 0.324, 0.9437], ["Ti", 0.5002, 0.6277, 0.7238], ["O", 0.3323, 0.2926, 0.8101], ["O", 0.3315, 0.6797, 0.9607], ["O", 0.844, 0.1747, 0.6169], ["O", 0.6524, 0.8462, 0.614], ["Zn", 0.989, 0.8456, 0.6397], ["Zn", 0.8323, 0.4946, 0.6669], ["O", 0.0263, 0.1951, 0.6561], ["Zn", 0.835, 0.2269, 0.8342], ["Zn", 0.3383, 0.3063, 0.6988], ["Ti", 0.5105, 0.8413, 0.6371], ["Ti", 0.7007, 0.2565, 0.8896], ["Ti", 0.3517, 0.5102, 0.638], ["O", 0.1745, 0.3297, 0.615], ["O", 0.5236, 0.0156, 0.7231], ["O", 0.8501, 0.5403, 0.706], ["Ti", 0.1674, 0.6652, 0.6407], ["O", 0.3479, 0.393, 0.9045], ["O", 0.6488, 0.3589, 0.8669], ["O", 0.4907, 0.1699, 0.6571], ["O", 0.6621, 0.8261, 0.9606], ["O", 0.6381, 0.9802, 0.6598], ["Ti", 0.486, 0.1553, 0.9377], ["O", 0.0825, 0.6086, 0.7406], ["O", 0.6341, 0.3034, 0.6146], ["O", 0.9855, 0.1894, 0.8218], ["O", 0.4556, 0.6965, 0.9049], ["O", 0.1568, 0.1411, 0.9255], ["O", 0.4898, 0.5, 0.96], ["Ti", 0.219, 0.5988, 0.7626], ["Zn", 0.0709, 0.8028, 0.8289], ["Zn", 0.6845, 0.6621, 0.6422], ["O", 0.2143, 0.4962, 0.8577], ["O", 0.1453, 0.1618, 0.7053], ["O", 0.3395, 0.657, 0.6149], ["Zn", 0.8475, 0.84, 0.7341], ["O", 0.4912, 0.1232, 0.7729], ["O", 0.9931, 0.973, 0.9631], ["Zn", 0.6771, 0.0102, 0.9434], ["O", 0.0011, 0.8661, 0.7088], ["Zn", 0.8862, 0.4351, 0.7348], ["O", 0.1683, 0.8547, 0.9633], ["O", 0.004, 0.6519, 0.7996], ["Zn", 0.6789, 0.5122, 0.7245], ["O", 0.8156, 0.2894, 0.7981], ["O", 0.8049, 0.6688, 0.9622], ["O", 0.5516, 0.3193, 0.9174], ["O", 0.9208, 0.7939, 0.7659], ["O", 0.8158, 0.9905, 0.7202], ["O", 0.8563, 0.333, 0.659], ["O", 0.8177, 0.8504, 0.6589], ["Zn", 0.8102, 0.609, 0.7842], ["Zn", 0.8626, 0.7755, 0.881], ["Zn", 0.9931, 0.1433, 0.9446], ["O", 0.4863, 0.9763, 0.6159], ["Zn", 0.1843, 0.2254, 0.8895], ["O", 0.5261, 0.7744, 0.7032], ["Ti", 0.144, 0.9734, 0.9366], ["O", 0.884, 0.2574, 0.7366], ["O", 0.0324, 0.5025, 0.6163], ["O", 0.8617, 0.9359, 0.8633], ["Zn", 0.2806, 0.1158, 0.826], ["Zn", 0.0021, 0.1627, 0.7264], ["O", 0.7224, 0.6814, 0.9123], ["O", 0.8429, 0.6936, 0.6177], ["Zn", 0.6508, 0.3032, 0.7849], ["O", 0.9389, 0.4295, 0.8486], ["Ti", 0.387, 0.047, 0.74], ["Zn", 0.7118, 0.0875, 0.7281], ["Zn", 0.4941, 0.6688, 0.9418], ["Zn", 0.0582, 0.9945, 0.7751], ["Zn", 0.8342, 0.0006, 0.6336], ["Ti", 0.357, 0.5458, 0.8844], ["O", 0.1737, 0.5052, 0.9073], ["O", 0.4788, 0.477, 0.615], ["O", 0.1789, 0.4962, 0.6553], ["O", 0.3106, 0.766, 0.7771], ["Zn", 0.327, 0.8471, 0.9472], ["Zn", 0.1723, 0.3011, 0.7992], ["Zn", 0.3537, 0.9453, 0.7929], ["Zn", 0.8236, 0.0566, 0.8863], ["O", 0.9933, 0.856, 0.9165]]}, "definitions": "The barrier for holes is the channel's valence edge less the insulator's, and that for electrons is the insulator's conduction edge less the channel's. By our own rule, the glass's valence edge passes over one filled level for every 20 anions, which in oxides usually puts it 0.2 to 0.7 eV under the highest, and with nitrogen can put it further. Its conduction edge passes over up to as many empty levels that are spread over fewer than ten atoms.", "run_times": ["r²SCAN and HSE06 on the channel's crystal (4 atoms): 11 s on 16 vCPUs (Intel Xeon).", "melt, quench and vibrations of the glass with PET-MAD, 6 runs (124 atoms): 2,600 to 3,142 s each on 4 vCPUs (AMD EPYC).", "r²SCAN relaxation of the glass in the DFT code, 6 runs (124 atoms): 195 to 1,601 s each on 16 vCPUs (AMD EPYC, Intel Xeon).", "levels of the glass in the DFT code, once with HSE06 and twice with dielectric-dependent PBE0, 6 runs (124 atoms): 443 to 730 s each on 16 vCPUs (AMD EPYC, Intel Xeon).", "melt and quench of the insulator on the channel with PET-MAD, 10 runs (308 atoms): 1,702 to 4,162 s each on 16 vCPUs (AMD EPYC).", "r²SCAN relaxation of the stack in the DFT code, 10 runs (398 atoms): 483 to 1,217 s each on 16 vCPUs (AMD EPYC, Intel Xeon)."]}